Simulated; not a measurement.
{"what": "Modifying a surface, as before an etch: added H, on bare TiN(100)", "coverage": "4 H atoms in the cell, which is 5.6 per nm², or 1/2 for each (1×1) cell of the unreconstructed face", "series": "The coverage changes, through 1, 2, 4, 6, 8, 12 and 16 in the cell.", "method": "Plane-wave PAW DFT in our DFT code, with a smooth cutoff centred on 570 eV, a shifted 4×4 mesh, a dipole correction, and Gaussian smearing of 0.2 eV, extrapolated to zero. Slabs and gases were relaxed in r²SCAN+rVV10. RPBE and rev-vdW-DF2 are single points on the r²SCAN+rVV10 structures and lattice, and of those only rev-vdW-DF2 has dispersion. The cell keeps the untreated lattice, so a modified layer can be strained. Energies have no zero-point, thermal or spin–orbit terms, and none is a barrier. Each slab's energy had a search for lower electronic states, spin-polarised ones included. Each gas is the lowest of a few shapes, in each functional's own lowest spin, which needn't be the measured ground state.", "starting_surface": "Ti₃₂N₃₂, over 71.4 Å². The slab was cut from the bulk crystal, with 4 atomic layers. The lowest 2 are held at the bulk's places.", "search": "Basin hopping with short anneals, on the learned potentials PET-MAD-XS and PET-MAD-S (1.6), which have no spin, tried 6,855 structures, with the added atoms on the surface, in its bonds and beneath it. From the lowest, 400 more were tried on another learned potential. The lowest structures on like materials and with other added elements were also tried here, first on a learned potential. The surface's own atoms could move, but none was added or lost. A structure didn't count if a molecule had come off (but for a hydride that hydrogen bonds hold), if two like added atoms had bonded, if one lay among the held atoms, or if it stood over 6 Å above the starting top. DFT calculated 20 of them and relaxed 12, with PET-MAD-S choosing the optimiser's steps. DFT ranked them without spin, apart from the few that had a search for lower states. The lowest in this cell needn't be the real surface's form, nor one that it can reach.", "known_errors": "This surface's values haven't been checked against measurements. On elemental metals, r²SCAN+rVV10 overbound 14 measured adatoms by a mean 12% of their bonds (0.41 eV), and RPBE erred by 5%. Against nine measured enthalpies of reactions among main-group gases, the bare electronic energies were off by a mean 2% (0.16 eV) in r²SCAN+rVV10, 8% in RPBE, 5% in rev-vdW-DF2 and 2% in HSE06. Against four of tungsten's fluorides, which also lack spin–orbit coupling, r²SCAN+rVV10 overbound by a mean 7% (0.9 eV). Removal energies haven't been checked against measurements, and aren't etch rates. They can jump by several eV between coverages, with how well the hole heals. Of about 1,600 whose remaining atoms another calculation also reached, a fifth were over 10% lower with the rest in its lowest known form. RPBE's removal energies can be far below the others'. In one test each on Si, TiN and HfO₂, relaxing the slabs in RPBE at its own volume raised them by 1, 5 and 19% (up to 0.65 eV), which closed under a fifth of that difference. A second search, twice as hard and from another seed, ended over 0.05 eV a cell above or below the first in 3 of 78 plain overlayers, and in 33 of 76 rebuilt layers. Those 33 differed by a median 3% of the mean reaction energy (0.04 eV), and four by over 10%. On the same structures and one k-point, VASP differed from our DFT code by a mean 0.7% in both 173 reaction energies (0.01 eV) and 100 removal energies (0.03 eV). Lower structures can still have been missed. A rebuilt layer's shift of levels depends on the structure that its search ended in, which all the methods share. In 76 such layers a second search moved it by a mean 22% (0.24 eV) in r²SCAN+rVV10, and by up to 2 eV, with a change of sign. It moved 78 plain overlayers' shifts by a mean 4%, and seven of those by 0.05 to 0.5 eV. We relaxed six structures on this face again in r²SCAN+rVV10, on a slab with two more free layers. That raised their mean reaction energies by 1 to 5% (0.05 to 0.13 eV), and moved their changes of the work function by at most 4%.", "lowest_structure_in_r²SCAN+rVV10": "Back bonds broken in the cell: 3. Added atoms that lie beneath a neighbour, other than H on N, O or a halogen: 0.", "reaction_energies_eV (negative is downhill)": [{"reaction": "1/2 H₂(g) → H(surface)", "mean_from_the_starting_surface": {"r²SCAN+rVV10": 0.12, "RPBE": 0.22, "rev-vdW-DF2": 0.16}, "methods_on_its_sign": "they agree", "mean_from_2_to_4_in_the_cell": {"r²SCAN+rVV10": 0.08, "RPBE": 0.06, "rev-vdW-DF2": 0.01}}, {"reaction": "H(g) → H(surface)", "mean_from_the_starting_surface": {"r²SCAN+rVV10": -2.21, "RPBE": -2.07, "rev-vdW-DF2": -2.27}, "methods_on_its_sign": "they agree"}], "taking_off_an_atom": {"about": "The energy to take one atom of the surface into the gas, alone or with ligands from within 5 Å. PET-MAD-S ranked up to 12 unlike atoms that have enough within that reach, mostly with only their own and the nearest others, and DFT relaxed what the easiest of those left behind. That had no further search, so each value is an upper bound on its reaction's energy in this cell. A lone atom was taken from a modified site. Bonds and moves are net changes, since a like atom can drop into the hole. Only these products were tried.", "from_this_surface": [{"leaves_as": "TiH(g)", "its_unpaired_electrons_in_r²SCAN+rVV10": 3, "energy_eV": {"r²SCAN+rVV10": 7.39, "RPBE": 6.59, "rev-vdW-DF2": 7.78}, "methods_on_the_sign": "they agree", "bonds_cut": {"Ti–N": 4, "Ti–H": 1}, "net_bonds_gained_by_the_rest": {"Ti–H": 1}, "its_ligands": "It had 1 of its 1 ligand already.", "atoms_tried": 6, "largest_move_of_the_rest_Å": 0.29}, {"leaves_as": "NH₃(g)", "its_unpaired_electrons_in_r²SCAN+rVV10": 0, "energy_eV": {"r²SCAN+rVV10": 1.1, "RPBE": 0.19, "rev-vdW-DF2": 0.78}, "methods_on_the_sign": "they agree", "bonds_cut": {"Ti–N": 2, "Ti–H": 1}, "its_ligands": "It had 2 of its 3 ligands, and took 1 from other atoms.", "atoms_tried": 7, "largest_move_of_the_rest_Å": 0.34}], "from_the_starting_surface": [{"leaves_as": "Ti(g)", "its_unpaired_electrons_in_r²SCAN+rVV10": 4, "energy_eV": {"r²SCAN+rVV10": 8.52, "RPBE": 8.07, "rev-vdW-DF2": 9.17}, "methods_on_the_sign": "they agree", "bonds_cut": {"Ti–N": 5}, "atoms_tried": 1, "largest_move_of_the_rest_Å": 0.13}]}, "the_modified_layer": {"about": "All in r²SCAN+rVV10, as means over each group. For the surface's own atoms, two numbers are the values before and after the modification. Bonds are judged by distance. A back bond joins two of the starting surface's atoms, other than H and terminal groups, and counts as broken once it's 25% longer or another atom has gone into it. ICOHP (more negative for a stronger covalent bond, and not a bond energy) and the bond order ICOBI come from our DFT code's own, still provisional projection, and compare only between bonds of the same elements. Bader's charges are left out where their basins are in doubt. Löwdin's depend on the projection, and show only trends.", "added_atoms": [{"atoms": "2 H, bonded to 1 N", "height_over_those_Å": 0.59, "Bader_charge_e": 0.36, "Löwdin_charge_e": 0.3, "H–N": {"length_Å": 1.019, "ICOHP_eV": -9.04, "ICOBI": 0.86}}, {"atoms": "1 H, bonded to 3 Ti", "height_over_those_Å": 0.49, "Bader_charge_e": -0.69, "Löwdin_charge_e": -0.3, "H–Ti": {"length_Å": 2.03, "range_Å": [1.92, 2.12], "ICOHP_eV": -1.4, "ICOBI": 0.2}}, {"atoms": "1 H, bonded to 1 Ti", "height_over_those_Å": 1.7, "Bader_charge_e": -0.55, "Löwdin_charge_e": -0.36, "H–Ti": {"length_Å": 1.781, "ICOHP_eV": -3.21, "ICOBI": 0.65}}], "lowest_and_highest_added_atom_over_the_starting_top_Å": [-0.31, 2.19], "mean_distance_to_the_nearest_like_added_atom_Å": {"H": 1.88}, "the_surface's_atoms": [{"atoms": "1 N, bonded to 2 H of the added atoms", "rise_Å": 1.48, "Bader_charge_e": [-1.78, -1.34], "change_of_Löwdin_charge_e": 0.07, "back_bonds_an_atom": {"before": 5.0, "kept": 2.0, "broken": 3.0}, "kept_back_bonds": {"to": "Ti", "length_Å": [2.116, 2.181], "ICOHP_eV": [-3.41, -3.1], "ICOBI": [0.552, 0.513]}}, {"atoms": "2 Ti, bonded to 1 H of the added atoms", "rise_Å": -0.02, "Bader_charge_e": [1.81, 1.74], "change_of_Löwdin_charge_e": -0.06, "back_bonds_an_atom": {"before": 5.5, "kept": 4.5, "broken": 1.0}, "kept_back_bonds": {"to": "N", "length_Å": [2.1, 2.081], "ICOHP_eV": [-3.3, -3.48], "ICOBI": [0.496, 0.528]}}, {"atoms": "1 Ti, bonded to 2 H of the added atoms", "rise_Å": 0.15, "Bader_charge_e": [1.84, 1.84], "change_of_Löwdin_charge_e": -0.06, "back_bonds_an_atom": {"before": 5.0, "kept": 4.0, "broken": 1.0}, "kept_back_bonds": {"to": "N", "length_Å": [2.086, 2.093], "ICOHP_eV": [-3.54, -3.5], "ICOBI": [0.584, 0.562]}}], "broken_back_bonds_in_the_cell": 3}, "levels_eV": {"work_function_before_and_after": {"r²SCAN+rVV10": [2.8, 3.35], "RPBE": [2.63, 3.22], "rev-vdW-DF2": [3.19, 3.67]}, "its_change": {"r²SCAN+rVV10": 0.55, "RPBE": 0.58, "rev-vdW-DF2": 0.48}}, "other_structures": {"others_that_r²SCAN+rVV10_relaxed_to_within_0.01_to_0.2_eV_a_cell": 6, "some_with_other_sites_or_bonds (which needn't be the next lowest)": [{"r²SCAN+rVV10_energy_above_this_one_eV_a_cell": 0.52, "added_atoms": "2 H bonded to 1 N; 2 H bonded to 1 Ti. Broken bonds of the surface's own: 0."}]}, "structure": {"about": "Relaxed in r²SCAN+rVV10, in Cartesian Å, and without its 32 deepest atoms.", "cell": [[8.449, 0.0, 0.0], [0.0, 8.449, 0.0], [0.0, 0.0, 26.0]], "added": ["H 5.57 0.78 10.57", "H 4.32 1.83 10.32", "H 2.47 2.25 10.08", "H 4.04 2.33 8.08"], "others": ["N 5.04 1.29 9.86", "N 8.41 2.10 8.40", "N 4.23 6.37 8.40", "N 6.29 4.19 8.40", "Ti 1.96 2.14 8.38", "N 0.01 6.32 8.38", "N 2.14 0.02 8.37", "Ti 4.27 8.36 8.35", "Ti 6.40 2.07 8.35", "N 2.10 4.25 8.34", "N 6.42 8.37 8.27", "Ti 8.43 4.25 8.23", "Ti 2.09 6.35 8.22", "Ti 4.20 4.37 8.22", "Ti 0.02 8.40 8.21", "Ti 6.38 6.31 8.21", "N 4.23 0.01 6.28", "N 6.33 2.10 6.27", "N 2.11 2.12 6.25", "N 8.44 4.22 6.24", "N 2.11 6.34 6.24", "N 4.22 4.23 6.24", "N 0.01 8.44 6.23", "N 6.34 6.33 6.23", "Ti 6.32 4.18 6.23", "Ti 2.15 0.05 6.22", "Ti 2.11 4.19 6.22", "Ti 4.23 6.35 6.21", "Ti 6.32 0.02 6.21", "Ti 8.44 2.11 6.20", "Ti 0.01 6.33 6.19", "Ti 4.22 2.11 6.18"]}, "run_times": ["r²SCAN+rVV10 relaxation of the starting surface in our DFT code, with other functionals' single points (64 atoms): 906 s on 16 vCPUs (AMD EPYC).", "r²SCAN+rVV10 relaxations of a gas in our DFT code, with other functionals' single points, 5 runs (1 to 4 atoms): 29 to 7,010 s each on 8 vCPUs (AMD EPYC, Intel Xeon).", "relaxations with the treatment undone, on the learned potential PET-MAD-S (1.6): 21 s on 32 vCPUs (Intel Xeon 6975P-C).", "r²SCAN+rVV10 relaxations of the surfaces that products leave behind, in our DFT code, with other functionals' single points, 2 runs (63 to 66 atoms): 399 to 1,352 s each on 32 vCPUs (AMD EPYC).", "basin hopping on the learned potentials PET-MAD-XS and PET-MAD-S (1.6), 2 runs (68 atoms): 749 to 824 s each on 16 vCPUs (AMD EPYC).", "random changes to structures, with no calculation, 2 runs: 6 to 7 s each on 4 vCPUs (AMD EPYC).", "relaxations with a learned potential, and not DFT, 4 runs (68 atoms): 1 to 28 s each on one shared H100.", "r²SCAN+rVV10 relaxations of a coverage's candidates in our DFT code, with other functionals' single points (68 atoms): 2,353 s on 32 vCPUs (AMD EPYC).", "a look for atoms to remove, on the learned potential PET-MAD-S (1.6): 41 s on 32 vCPUs (AMD EPYC 9755)."]}